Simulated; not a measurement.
{"formula": "BeAl2O4", "space_group": "Pnma", "property": "relaxed structure and ground state", "method": {"name": "optB86b-vdW", "program": "VASP 6.6.1", "in_general": "The crystal is relaxed with density functional theory in VASP, a plane-wave PAW code, using optB86b-vdW, a nonlocal van der Waals functional, with spin. DFT starts from a learned potential's guess (PET-MAD or PET-OMat) where that lies near the starting structure, and from the starting structure too where the guess goes far. A few collinear magnetic orders are tried wherever a moment survives, and the relaxation keeps the starting symmetry unless such an order lowers it. All this is at 0 K, for perfectly ordered crystals, without zero-point energy, spin–orbit coupling or a Hubbard U. VASP gives the energies, forces and stresses, and our own optimiser moves the atoms and the cell, with the stress corrected for the finite cutoff."}, "structure": {"cell": {"a": 9.457, "b": 5.506, "c": 4.449}, "sites": [["Be", "4c", 0.0926, 0.25, 0.433], ["Al", "4a", 0, 0, 0], ["Al", "4c", 0.2727, 0.25, 0.9946], ["O", "4c", 0.0904, 0.25, 0.7867], ["O", "4c", 0.4333, 0.25, 0.2407], ["O", "8d", 0.1634, 0.0157, 0.2566]], "relaxed_in": "optB86b-vdW", "starting_structure": "a measured one from the Crystallography Open Database", "before_relaxation": {"space_group": "Pnma", "cell": {"a": 9.396, "b": 5.471, "c": 4.424}, "sites": [["Be", "4c", 0.0929, 0.25, 0.4333], ["Al", "4a", 0, 0, 0], ["Al", "4c", 0.2731, 0.25, 0.9949], ["O", "4c", 0.0901, 0.25, 0.7874], ["O", "4c", 0.433, 0.25, 0.2422], ["O", "8d", 0.1631, 0.0154, 0.2568]]}}, "values": {"volume_Å3_per_atom": 8.27, "density_g_per_cm3": 3.64, "formation_energy_eV_per_atom": -3.163, "band_gap_eV": 6.36, "least_direct_gap_eV": 6.36, "magnetic_order": "none"}, "measured": ["Measured at 298 K: a = 9.396 Å, b = 5.471 Å and c = 4.424 Å (Hazen and Finger, Physics and Chemistry of Minerals, 1987; COD 9005861). The relaxed volume is 1.9% larger. In the measured cell, the relaxed fractional coordinates put every atom within 0.01 Å of its measured place."], "notes_on_the_results": {"notes": ["Relaxed BeAl₂O₄: space group Pnma, 28 atoms in the primitive cell, 8.27 Å³ per atom, 3.64 g/cm³", "Neighbours: Be has 4 O (1 at 1.57, 2 at 1.65 and 1 at 1.69 Å) [BeO₄ tetrahedron, angles 98 to 119°]. Al1 has 6 O (2 at 1.88, 2 at 1.90 and 2 at 1.92 Å) [AlO₆ octahedron, angles 83 to 97°]. Al2 has 6 O at 1.87 to 2.02 Å [AlO₆ octahedron, angles 79 to 100°]. O1 has 1 Be at 1.57 Å and 3 Al (2 at 1.88 and 1 at 1.96 Å). O2 has 1 Be at 1.69 Å and 3 Al (1 at 1.87 and 2 at 1.90 Å). O3 has 1 Be at 1.65 Å and 3 Al (1 at 1.90, 1 at 1.92 and 1 at 2.02 Å). The shortest Be–Al distance is 2.52 Å, Al–Al 2.75 Å and Be–Be 3.32 Å.", "Formation energy: −3.163 eV per atom, from hcp Be (space group P6_3/mmc), fcc Al (space group Fm-3m) and O₂ molecules.", "Magnetism: no moments survive from a start with parallel spins.", "Band gap (optB86b-vdW): 6.36 eV, direct, at Γ."]}, "run_times": {"this_calculation": ["VASP, optB86b-vdW single point, 2 runs (28 atoms): 52 s (80 k-points) and 66 s (24 k-points, spin-polarised, light settings) on 32 vCPUs (AMD EPYC).", "The learned potential PET-OMat, finite-difference Hessian to precondition DFT's relaxation (28 atoms): 9 s on 4 vCPUs (AMD EPYC).", "VASP, optB86b-vdW relaxation (28 atoms, 24 k-points, 3 steps): 2.1 min on 32 vCPUs (AMD EPYC).", "VASP, optB86b-vdW single point with band energies (28 atoms, 48 k-points, bands at 90 k-points): 2.1 min on 32 vCPUs (Intel Xeon).", "Together these used 3.3 vCPU-hours."]}}